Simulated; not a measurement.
{"formula": "Ti4NbBi4", "space_group": "I4/m", "property": "orbital make-up of the electronic states", "method": {"name": "r²SCAN, with Löwdin's projections of the states", "program": "our DFT code", "known_error": "In our tests on 61 crystals, our DFT code and VASP agreed within 0.05 eV on a centre and 1 point on a share nine times in ten, but another choice of orbitals often changes a share by 10 to 60% of itself, and typically moves a centre by 0.1 eV, or by 0.3 for an early metal's d and 0.7 for a metal's p."}, "notes": ["Our DFT code projects the states on free atoms' orbitals, made orthogonal by Löwdin's method, and our own script averages over energy, so counts and shares are approximate.", "A shell's centre is the mean energy of the middle 80% of its filled states, over all its element's atoms, and its marks are the means around their 10% and 90% points. Its count includes its share of the bonds, so a formally empty shell has one too.", "Energies are from the Fermi level, and states are counted down to −17 eV. A shell may have gaps between its marks, so its centre is a mean and needn't be a level. Weight in a distant band can pull a mark far out, and the centre too.", "Densities of states are of both spins, and are converged to about 5%, except beside narrow peaks and in dips. Those at the Fermi level are averaged over about 0.1 eV, so beside a steep edge they take in its tail.", "The rest of the states lies in shells that aren't named, such as most elements' outer s, or in no orbital, as between the atoms. Most metals' empty p shells aren't projected on, so their neighbours' counts and shares take in part of that weight.", "These states are calculated without spin–orbit coupling, which would split Bi 6p."], "caution": "The crystal's structure or ground state is in some doubt; see the notes after the results.", "structure": {"cell": {"a": 10.678, "c": 3.69}, "sites": [["Ti", "8h", 0.3189, 0.3899, 0], ["Nb", "2a", 0, 0, 0], ["Bi", "8h", 0.0668, 0.2856, 0]], "relaxed_in": "r²SCAN", "starting_structure": "a calculated one, made by putting other elements into a structure from the Materials Project or the Crystallography Open Database and relaxing it with the learned potential PET-OMat"}, "values": {"filled_shells": {"Ti 3d": {"electrons_per_atom": 2.9, "centre_eV": -1.41, "lower_mark_eV": -3.9, "upper_mark_eV": -0.3}, "Nb 4d": {"electrons_per_atom": 4.5, "centre_eV": -1.51, "lower_mark_eV": -3.5, "upper_mark_eV": -0.4}, "Bi 6s": {"electrons_per_atom": 1.7, "centre_eV": -11.05, "lower_mark_eV": -11.9, "upper_mark_eV": -7.6}, "Bi 6p": {"electrons_per_atom": 3.6, "centre_eV": -2.7, "lower_mark_eV": -4.5, "upper_mark_eV": -1.0}}, "states_at_the_fermi_level_per_eV_per_atom": 0.66, "mean_states_per_eV_per_atom_in_ranges_from_the_fermi_level": {"−1.5 to 0 eV": 0.94, "−0.3 to 0 eV": 0.66, "0 to 0.3 eV": 0.8, "0 to 1.5 eV": 0.9}, "shares_at_the_fermi_level_percent": {"Ti 3d": 77, "Bi 6p": 11, "Nb 4d": 8, "Bi 6s": 1, "the rest": 4}, "states_at_the_fermi_level_per_eV_per_atom_of_its_element": {"Ti 3d": 1.14, "Nb 4d": 0.47, "Bi 6s": 0.01, "Bi 6p": 0.16}}, "ground_state": {"method": "r²SCAN", "program": "our DFT code", "energy_above_hull_meV_per_atom": 0, "magnetic_order": "ferromagnetic", "kind_of_order_is_decided_in_this_method": false}, "notes_on_the_results": {"notes": ["Within 1.5 eV of the Fermi level the density of states, per eV and atom and averaged over about 0.1 eV, is highest (1.27) at +1.35 eV. Within 1.5 eV of the Fermi level it is lowest (0.56) at +0.60 eV.", "The remaining notes are on the crystal's structure and ground state.", "The magnetic order is undecided, since the lowest states are too close to rank with confidence. DFT often gives a metal weak moments that the real one lacks, so this one's may not be real."]}, "run_times": {"this_property": ["Our DFT code, r²SCAN single point with density of states (9 atoms, 10×10×10 k-mesh, 19×19×19 k-mesh for the density of states, spin-polarised): 3.3 min on 16 vCPUs (AMD EPYC)."]}}